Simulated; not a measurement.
{"material": "RhIn on diamond(110)", "family": "contacts to diamond", "design": {"semiconductor": "diamond", "face": "(110)", "contact": "RhIn", "termination": null}, "name": "RhIn on diamond(110)", "semiconductor": "diamond", "semiconductor_face": "(110)", "contact": "RhIn", "contact_structure": "relaxed from COD 1539275", "contact_space_group": "Pm-3m", "spin": "none, so any magnetic order is left out", "terminating_element": null, "segregated_element": null, "method": "Periodic cells of alternating semiconductor and contact, each with two interfaces and its own orientation of the contact, which takes the strain. The learned potential PET-MAD chose each cell's endings and arrangement. Our DFT code then relaxed all but the semiconductor's middle in r²SCAN (PAW, 480 eV). A barrier joins r²SCAN's Fermi level to the bulk's HSE06 band edges through the electrostatic potential in that middle, with spin–orbit coupling in the valence edge. It and the interface energy are means of the cell's two interfaces. The interface energy is against the bulk semiconductor and the strained contact, whose strain energy is the learned potential's, at the chemical potentials given, which are in the middle of any range that is left free, and against the pure element for any added atoms. That with no reservoir has each cell at the potentials that favour it least, of those that the two crystals allow. A relaxation has settled once its forces are under 0.12 eV/Å and the next step promises under 0.03 eV, or once they are under 0.35 eV/Å and two steps have gained under 0.03 eV.", "check_against_measurements": {"summary": "This method failed its comparison with measurements on such contacts. Against published hole barriers of 38 contacts on bare or terminated diamond, it was 0.62 eV off (root mean square), and 0.31 eV too high on average. The difference between two contacts or terminations was 0.66 eV off, which ties with the 0.67 eV of predicting none. Compounds and interface energies are unchecked. That comparison came before terminated faces were made to keep their order, and a rerun of most of those cases was no better. The calculated gap is 5.30 eV, against a measured 5.47 (as quoted by Baumann and Nemanich, Journal of Applied Physics 83, 2072, 1998). So these values are this method's, and aren't known to be a real contact's.", "properties": {}}, "notes": ["every interface is clean and at 0 K; the search lets the outer 3 to 4 Å of each crystal mix, which for a reactive metal can take up most or all of the contact, as that may be only 11 Å thick", "the search is short and can miss the lowest arrangement, and the barriers have no image lowering or band bending", "the k-mesh is shifted to leave out the zone's centre, so states at a band's very edge aren't sampled; a negative barrier means that the Fermi level lies in the band, and its size is rough", "VASP supplied the band edges' small steps from the k-mesh to the true extrema, and the spin–orbit shift"], "electron_barrier_eV": 4.13, "hole_barrier_eV": 1.17, "hse06_band_gap_eV": 5.3, "interface_energy_J_per_m2": 4.36, "interface_energy_with_no_reservoir_J_per_m2": 4.86, "values_are": "means over the cells", "cells_without_a_result": 0, "barrier_standard_error_eV": 0.1, "barrier_standard_error_is": "from these cells' scatter", "chemical_potentials_against_the_elements_eV": {"C": 0.0, "Rh": -0.52, "In": -0.52}, "cells": [{"contact_face": "(100)", "contact_strains_percent": [5.4, -0.6], "area_angstrom2": 53.8, "formula": "C144In20Rh25", "electron_barrier_eV": 4.23, "hole_barrier_eV": 1.07, "interface_energy_J_per_m2": 4.39, "k_mesh": [4, 4, 1], "largest_force_eV_per_angstrom": 0.287, "relaxation_settled": true, "thickest_mixed_layer_angstrom": 0.0, "contact_atoms": 45, "contact_atoms_over_3.6_angstrom_from_the_semiconductors": 25, "structure_from_the_learned_potential": {"lattice_angstrom": [[0.0, 7.121, 0.0], [-7.553, 0.0, 0.0], [0.236, 2.481, 29.806]], "species": ["Rh", "Rh", "Rh", "Rh", "Rh", "In", "In", "In", "In", "In", "Rh", "Rh", "Rh", "Rh", "Rh", "C", "C", "C", "C", "C", "C", "C", "C", "C", "C", "C", "C", "C", "C", "C", "C", "C", "C", "C", "C", "C", "C", "C", "C", "C", "C", "C", "C", "C", "C", "C", "C", "C", "C", "C", "C", "C", "C", "C", "C", "C", "C", "C", "C", "C", "C", "C", "C", "C", "C", "C", "C", "C", "C", "C", "C", "C", "C", "C", "C", "C", "C", "C", "C", "C", "C", "C", "C", "C", "C", "C", "C", "C", "C", "C", "C", "C", "C", "C", "C", "C", "C", "C", "C", "C", "C", "C", "C", "C", "C", "C", "C", "C", "C", "C", "C", "C", "C", "C", "C", "C", "C", "C", "C", "C", "C", "C", "C", "C", "C", "C", "C", "C", "C", "C", "C", "C", "C", "C", "C", "C", "C", "C", "C", "C", "C", "C", "C", "C", "C", "C", "C", "C", "C", "C", "C", "C", "C", "C", "C", "C", "C", "C", "C", "Rh", "Rh", "Rh", "Rh", "Rh", "In", "In", "In", "In", "In", "Rh", "Rh", "Rh", "Rh", "Rh", "In", "In", "In", "In", "In", "Rh", "Rh", "Rh", "Rh", "Rh", "In", "In", "In", "In", "In"], "cartesian_positions_angstrom": [[-4.891, 6.705, -11.888], [-3.347, 3.844, -11.793], [-6.478, 2.421, -11.748], [-1.93, 1.0, -11.755], [-0.393, 5.27, -11.703], [-5.584, 4.555, -10.295], [-4.201, 1.74, -10.261], [-2.647, 5.925, -10.154], [-7.297, 0.351, -10.137], [-1.21, 3.122, -10.022], [-5.018, 6.714, -8.91], [-6.425, 2.498, -8.742], [-0.02, 5.297, -8.606], [-3.439, 3.881, -8.453], [-2.525, 0.769, -8.325], [-5.038, 6.148, -6.935], [-5.016, 2.596, -6.921], [-3.748, 5.353, -6.913], [-2.514, 6.253, -6.908], [-1.31, 1.833, -6.902], [-7.541, 2.573, -6.91], [-3.731, 1.787, -6.864], [-6.34, 5.4, -6.86], [-2.55, 2.684, -6.856], [-1.246, 5.44, -6.846], [-6.285, 1.834, -6.822], [-0.012, 6.183, -6.765], [-6.291, 4.418, -5.706], [-5.015, 3.573, -5.699], [-0.008, 3.569, -5.713], [-5.026, 7.108, -5.69], [-6.278, 0.853, -5.686], [-1.268, 4.438, -5.687], [-0.009, 0.064, -5.673], [-3.766, 4.458, -5.663], [-1.275, 0.909, -5.656], [-3.769, 0.862, -5.655], [-2.525, 3.594, -5.649], [-2.512, 0.006, -5.637], [-6.297, 5.333, -4.413], [-5.035, 6.219, -4.412], [-6.288, 1.78, -4.412], [-5.033, 2.665, -4.414], [-7.551, 2.67, -4.419], [-7.554, 6.232, -4.403], [-3.777, 1.778, -4.398], [-1.254, 5.342, -4.405], [-3.778, 5.339, -4.4], [-1.259, 1.792, -4.398], [-2.517, 2.673, -4.4], [-2.516, 6.225, -4.396], [0.0, 0.0, -3.147], [-1.259, 4.451, -3.147], [0.0, 3.561, -3.147], [-1.259, 0.89, -3.147], [-5.036, 0.0, -3.147], [-6.294, 4.451, -3.147], [-5.036, 3.561, -3.147], [-6.294, 0.89, -3.147], [-2.518, 0.0, -3.147], [-3.777, 4.451, -3.147], [-2.518, 3.561, -3.147], [-3.777, 0.89, -3.147], [-6.294, 1.78, -1.888], [0.0, 6.231, -1.888], [-6.294, 5.341, -1.888], [0.0, 2.67, -1.888], [-3.777, 1.78, -1.888], [-5.036, 6.231, -1.888], [-3.777, 5.341, -1.888], [-5.036, 2.67, -1.888], [-1.259, 1.78, -1.888], [-2.518, 6.231, -1.888], [-1.259, 5.341, -1.888], [-2.518, 2.67, -1.888], [-5.036, 3.561, -0.629], [-6.294, 0.89, -0.629], [-5.036, 0.0, -0.629], [-6.294, 4.451, -0.629], [-2.518, 3.561, -0.629], [-3.777, 0.89, -0.629], [-2.518, 0.0, -0.629], [-3.777, 4.451, -0.629], [0.0, 3.561, -0.629], [-1.259, 0.89, -0.629], [0.0, 0.0, -0.629], [-1.259, 4.451, -0.629], [-3.777, 5.341, 0.629], [-5.036, 2.67, 0.629], [-3.777, 1.78, 0.629], [-5.036, 6.231, 0.629], [-1.259, 5.341, 0.629], [-2.518, 2.67, 0.629], [-1.259, 1.78, 0.629], [-2.518, 6.231, 0.629], [-6.294, 5.341, 0.629], [-7.553, 2.67, 0.629], [-6.294, 1.78, 0.629], [-7.553, 6.231, 0.629], [-2.518, 0.0, 1.888], [-3.777, 4.451, 1.888], [-2.518, 3.561, 1.888], [-3.777, 0.89, 1.888], [0.0, 0.0, 1.888], [-1.259, 4.451, 1.888], [0.0, 3.561, 1.888], [-1.259, 0.89, 1.888], [-5.036, 0.0, 1.888], [-6.294, 4.451, 1.888], [-5.036, 3.561, 1.888], [-6.294, 0.89, 1.888], [-1.259, 1.78, 3.147], [-2.518, 6.231, 3.147], [-1.259, 5.341, 3.147], [-2.518, 2.67, 3.147], [-6.294, 1.78, 3.147], [-7.553, 6.231, 3.147], [-6.294, 5.341, 3.147], [-7.553, 2.67, 3.147], [-3.777, 1.78, 3.147], [-5.036, 6.231, 3.147], [-3.777, 5.341, 3.147], [-5.036, 2.67, 3.147], [-2.522, 0.004, 4.406], [-3.771, 4.448, 4.395], [-3.773, 0.895, 4.396], [-5.034, 7.124, 4.398], [-5.034, 3.568, 4.392], [-7.552, 0.004, 4.417], [-7.542, 3.551, 4.415], [-1.251, 4.445, 4.396], [-2.512, 3.562, 4.405], [-6.293, 0.885, 4.409], [-1.266, 0.892, 4.419], [-6.29, 4.45, 4.418], [-3.771, 5.337, 5.642], [-2.527, 6.233, 5.663], [-3.782, 1.809, 5.649], [-5.025, 6.195, 5.647], [-5.021, 2.675, 5.65], [-1.258, 5.388, 5.676], [-7.534, 6.192, 5.687], [-2.525, 2.652, 5.684], [-6.283, 5.326, 5.702], [0.0, 2.625, 5.702], [-6.27, 1.789, 5.697], [-1.269, 1.78, 5.72], [-1.266, 4.388, 6.769], [-7.54, 0.041, 6.831], [-2.502, 3.647, 6.852], [-0.038, 3.608, 6.858], [-3.813, 0.892, 6.85], [-4.991, -0.008, 6.858], [-1.246, 0.775, 6.908], [-2.572, 0.045, 6.901], [-3.768, 4.463, 6.915], [-4.999, 3.554, 6.914], [-6.27, 0.809, 6.918], [-6.286, 4.354, 6.936], [-3.793, 6.115, 8.333], [-4.723, 2.064, 8.453], [-1.264, 3.496, 8.605], [-0.147, 0.707, 8.747], [-6.287, 4.921, 8.911], [-2.488, 1.326, 10.002], [-1.016, 5.682, 10.128], [-3.909, 4.123, 10.127], [-5.476, 7.061, 10.262], [-6.844, 2.758, 10.297], [-1.654, 3.476, 11.682], [-3.193, 6.326, 11.735], [-0.195, 0.627, 11.758], [-4.613, 2.05, 11.774], [-6.18, 4.91, 11.885], [-0.915, 5.603, 13.317], [-6.951, 2.756, 13.359], [-5.444, 7.047, 13.355], [-3.908, 4.201, 13.314], [-2.401, 1.347, 13.291], [-1.66, 3.48, 14.888], [-0.171, 0.626, 14.905], [-6.211, 4.897, 14.945], [-4.656, 2.055, 14.858], [-3.146, 6.33, 14.891], [-0.897, 5.613, 16.498], [-6.958, 2.751, 16.492], [-5.443, 7.038, 16.451], [-3.937, 4.21, 16.437], [-2.4, 1.349, 16.46]]}, "structure_relaxed_in_r2scan": {"lattice_angstrom": [[0.0, 7.121, 0.0], [-7.553, 0.0, 0.0], [0.237, 2.466, 29.67]], "species": ["Rh", "Rh", "Rh", "Rh", "Rh", "In", "In", "In", "In", "In", "Rh", "Rh", "Rh", "Rh", "Rh", "C", "C", "C", "C", "C", "C", "C", "C", "C", "C", "C", "C", "C", "C", "C", "C", "C", "C", "C", "C", "C", "C", "C", "C", "C", "C", "C", "C", "C", "C", "C", "C", "C", "C", "C", "C", "C", "C", "C", "C", "C", "C", "C", "C", "C", "C", "C", "C", "C", "C", "C", "C", "C", "C", "C", "C", "C", "C", "C", "C", "C", "C", "C", "C", "C", "C", "C", "C", "C", "C", "C", "C", "C", "C", "C", "C", "C", "C", "C", "C", "C", "C", "C", "C", "C", "C", "C", "C", "C", "C", "C", "C", "C", "C", "C", "C", "C", "C", "C", "C", "C", "C", "C", "C", "C", "C", "C", "C", "C", "C", "C", "C", "C", "C", "C", "C", "C", "C", "C", "C", "C", "C", "C", "C", "C", "C", "C", "C", "C", "C", "C", "C", "C", "C", "C", "C", "C", "C", "C", "C", "C", "C", "C", "C", "Rh", "Rh", "Rh", "Rh", "Rh", "In", "In", "In", "In", "In", "Rh", "Rh", "Rh", "Rh", "Rh", "In", "In", "In", "In", "In", "Rh", "Rh", "Rh", "Rh", "Rh", "In", "In", "In", "In", "In"], "cartesian_positions_angstrom": [[-4.918, 6.745, -11.819], [-3.379, 3.862, -11.752], [-6.471, 2.448, -11.692], [-1.926, 1.026, -11.682], [-0.369, 5.263, -11.647], [-5.559, 4.6, -10.225], [-4.188, 1.77, -10.206], [-2.642, 5.947, -10.091], [-7.368, 0.372, -10.015], [-1.225, 3.119, -9.929], [-5.063, 6.792, -8.838], [-6.394, 2.513, -8.734], [-0.047, 5.252, -8.599], [-3.42, 3.919, -8.517], [-2.495, 0.796, -8.345], [-5.035, 6.155, -6.901], [-5.019, 2.6, -6.89], [-3.747, 5.362, -6.902], [-2.508, 6.267, -6.9], [-1.311, 1.831, -6.888], [-7.539, 2.578, -6.889], [-3.738, 1.787, -6.854], [-6.334, 5.398, -6.833], [-2.553, 2.685, -6.86], [-1.245, 5.428, -6.83], [-6.279, 1.835, -6.808], [-0.007, 6.17, -6.755], [-6.298, 4.409, -5.703], [-5.017, 3.573, -5.7], [-0.012, 3.565, -5.703], [-5.027, 7.114, -5.684], [-6.28, 0.854, -5.688], [-1.271, 4.436, -5.682], [-0.005, 0.064, -5.685], [-3.764, 4.457, -5.66], [-1.274, 0.908, -5.657], [-3.766, 0.864, -5.656], [-2.524, 3.588, -5.655], [-2.513, 0.003, -5.636], [-6.294, 5.334, -4.415], [-5.034, 6.224, -4.41], [-6.286, 1.779, -4.413], [-5.034, 2.668, -4.413], [-7.547, 2.666, -4.414], [-7.553, 6.232, -4.409], [-3.779, 1.778, -4.401], [-1.256, 5.345, -4.404], [-3.778, 5.342, -4.398], [-1.26, 1.793, -4.399], [-2.519, 2.676, -4.402], [-2.516, 6.228, -4.393], [0.0, 0.0, -3.147], [-1.259, 4.451, -3.147], [0.0, 3.561, -3.147], [-1.259, 0.89, -3.147], [-5.036, 0.0, -3.147], [-6.294, 4.451, -3.147], [-5.036, 3.561, -3.147], [-6.294, 0.89, -3.147], [-2.518, 0.0, -3.147], [-3.777, 4.451, -3.147], [-2.518, 3.561, -3.147], [-3.777, 0.89, -3.147], [-6.294, 1.78, -1.888], [0.0, 6.231, -1.888], [-6.294, 5.341, -1.888], [0.0, 2.67, -1.888], [-3.777, 1.78, -1.888], [-5.036, 6.231, -1.888], [-3.777, 5.341, -1.888], [-5.036, 2.67, -1.888], [-1.259, 1.78, -1.888], [-2.518, 6.231, -1.888], [-1.259, 5.341, -1.888], [-2.518, 2.67, -1.888], [-5.036, 3.561, -0.629], [-6.294, 0.89, -0.629], [-5.036, 0.0, -0.629], [-6.294, 4.451, -0.629], [-2.518, 3.561, -0.629], [-3.777, 0.89, -0.629], [-2.518, 0.0, -0.629], [-3.777, 4.451, -0.629], [0.0, 3.561, -0.629], [-1.259, 0.89, -0.629], [0.0, 0.0, -0.629], [-1.259, 4.451, -0.629], [-3.777, 5.341, 0.629], [-5.036, 2.67, 0.629], [-3.777, 1.78, 0.629], [-5.036, 6.231, 0.629], [-1.259, 5.341, 0.629], [-2.518, 2.67, 0.629], [-1.259, 1.78, 0.629], [-2.518, 6.231, 0.629], [-6.294, 5.341, 0.629], [-7.553, 2.67, 0.629], [-6.294, 1.78, 0.629], [-7.553, 6.231, 0.629], [-2.518, 0.0, 1.888], [-3.777, 4.451, 1.888], [-2.518, 3.561, 1.888], [-3.777, 0.89, 1.888], [0.0, 0.0, 1.888], [-1.259, 4.451, 1.888], [0.0, 3.561, 1.888], [-1.259, 0.89, 1.888], [-5.036, 0.0, 1.888], [-6.294, 4.451, 1.888], [-5.036, 3.561, 1.888], [-6.294, 0.89, 1.888], [-1.259, 1.78, 3.147], [-2.518, 6.231, 3.147], [-1.259, 5.341, 3.147], [-2.518, 2.67, 3.147], [-6.294, 1.78, 3.147], [-7.553, 6.231, 3.147], [-6.294, 5.341, 3.147], [-7.553, 2.67, 3.147], [-3.777, 1.78, 3.147], [-5.036, 6.231, 3.147], [-3.777, 5.341, 3.147], [-5.036, 2.67, 3.147], [-2.522, 0.01, 4.399], [-3.771, 4.45, 4.393], [-3.775, 0.9, 4.404], [-5.035, 7.124, 4.396], [-5.034, 3.564, 4.397], [-7.55, 0.005, 4.415], [-7.551, 3.552, 4.417], [-1.256, 4.45, 4.408], [-2.514, 3.561, 4.409], [-6.292, 0.888, 4.413], [-1.264, 0.888, 4.416], [-6.292, 4.443, 4.41], [-3.776, 5.348, 5.635], [-2.531, 6.248, 5.658], [-3.784, 1.814, 5.654], [-5.03, 6.205, 5.649], [-5.027, 2.68, 5.657], [-1.264, 5.402, 5.688], [-7.539, 6.196, 5.689], [-2.526, 2.654, 5.687], [-6.287, 5.331, 5.683], [0.0, 2.625, 5.702], [-6.274, 1.787, 5.704], [-1.268, 1.784, 5.705], [-1.262, 4.384, 6.755], [-7.539, 0.048, 6.82], [-2.503, 3.648, 6.833], [-0.036, 3.613, 6.833], [-3.807, 0.905, 6.856], [-4.987, 0.004, 6.846], [-1.245, 0.794, 6.889], [-2.569, 0.052, 6.884], [-3.769, 4.484, 6.895], [-5.008, 3.578, 6.902], [-6.272, 0.807, 6.889], [-6.293, 4.371, 6.899], [-3.759, 6.137, 8.342], [-4.71, 2.122, 8.499], [-1.305, 3.457, 8.597], [-0.138, 0.7, 8.752], [-6.333, 4.995, 8.838], [-2.511, 1.322, 9.923], [-1.076, 5.684, 10.041], [-3.916, 4.152, 10.074], [-5.463, 7.089, 10.204], [-6.831, 2.789, 10.222], [-1.636, 3.453, 11.647], [-3.19, 6.336, 11.677], [-0.181, 0.648, 11.717], [-4.645, 2.061, 11.726], [-6.217, 4.944, 11.815], [-0.928, 5.61, 13.239], [-6.954, 2.77, 13.297], [-5.454, 7.053, 13.294], [-3.924, 4.216, 13.236], [-2.414, 1.355, 13.226], [-1.667, 3.486, 14.833], [-0.187, 0.633, 14.847], [-6.233, 4.907, 14.879], [-4.668, 2.072, 14.793], [-3.154, 6.344, 14.819], [-0.902, 5.618, 16.44], [-6.967, 2.756, 16.448], [-5.451, 7.052, 16.385], [-3.949, 4.218, 16.365], [-2.41, 1.361, 16.413]]}}, {"contact_face": "(110)", "contact_strains_percent": [-3.8, -3.8], "area_angstrom2": 26.9, "formula": "C78In12Rh8", "electron_barrier_eV": 4.03, "hole_barrier_eV": 1.27, "interface_energy_J_per_m2": 4.34, "k_mesh": [6, 4, 1], "largest_force_eV_per_angstrom": 0.349, "relaxation_settled": true, "thickest_mixed_layer_angstrom": 0.0, "contact_atoms": 20, "contact_atoms_over_3.6_angstrom_from_the_semiconductors": 16, "structure_from_the_learned_potential": {"lattice_angstrom": [[2.518, 3.561, 0.0], [-5.035, 3.561, 0.0], [3.145, 0.317, 30.376]], "species": ["In", "In", "Rh", "Rh", "In", "In", "C", "C", "C", "C", "C", "C", "C", "C", "C", "C", "C", "C", "C", "C", "C", "C", "C", "C", "C", "C", "C", "C", "C", "C", "C", "C", "C", "C", "C", "C", "C", "C", "C", "C", "C", "C", "C", "C", "C", "C", "C", "C", "C", "C", "C", "C", "C", "C", "C", "C", "C", "C", "C", "C", "C", "C", "C", "C", "C", "C", "C", "C", "C", "C", "C", "C", "C", "C", "C", "C", "C", "C", "C", "C", "C", "C", "C", "C", "In", "In", "Rh", "Rh", "In", "In", "In", "In", "Rh", "Rh", "In", "In", "Rh", "Rh"], "cartesian_positions_angstrom": [[-0.276, 1.196, -11.1], [-2.859, 2.924, -11.083], [-0.308, 3.837, -10.927], [-2.828, 5.624, -10.872], [-1.91, 4.147, -8.656], [1.251, 3.7, -8.611], [-2.518, 2.646, -6.96], [-1.267, 1.795, -6.923], [-1.274, 5.398, -6.926], [0.005, 2.588, -6.89], [-2.543, 6.185, -6.861], [1.254, 1.881, -6.736], [-2.518, 3.554, -5.693], [-0.008, 3.578, -5.68], [-1.267, 4.447, -5.689], [-3.774, 4.406, -5.675], [1.245, 4.446, -5.676], [-0.01, 0.027, -5.663], [-2.52, 2.672, -4.417], [-1.262, 5.342, -4.409], [-0.009, 2.667, -4.411], [-1.27, 1.78, -4.412], [-2.525, 6.23, -4.399], [1.255, 1.78, -4.399], [-2.518, 3.561, -3.147], [-1.259, 4.451, -3.147], [-2.518, 7.121, -3.147], [-3.777, 4.451, -3.147], [0.0, 3.561, -3.147], [-1.259, 0.89, -3.147], [-1.259, 5.341, -1.888], [-2.518, 2.67, -1.888], [-3.777, 5.341, -1.888], [-2.518, 6.231, -1.888], [-1.259, 1.78, -1.888], [0.0, 2.67, -1.888], [-2.518, 3.561, -0.629], [-1.259, 4.451, -0.629], [-2.518, 7.121, -0.629], [-3.777, 4.451, -0.629], [0.0, 3.561, -0.629], [1.259, 4.451, -0.629], [-1.259, 5.341, 0.629], [-2.518, 2.67, 0.629], [-3.777, 5.341, 0.629], [-2.518, 6.231, 0.629], [-1.259, 1.78, 0.629], [0.0, 2.67, 0.629], [-2.518, 3.561, 1.888], [-1.259, 4.451, 1.888], [-2.518, 7.121, 1.888], [-3.777, 4.451, 1.888], [0.0, 3.561, 1.888], [1.259, 4.451, 1.888], [-1.259, 5.341, 3.147], [-2.518, 2.67, 3.147], [-3.777, 5.341, 3.147], [-2.518, 6.231, 3.147], [-1.259, 1.78, 3.147], [0.0, 2.67, 3.147], [-3.768, 4.45, 4.407], [1.263, 4.45, 4.406], [0.006, 0.006, 4.4], [-2.511, 3.558, 4.412], [0.004, 3.566, 4.403], [-1.257, 4.451, 4.401], [-3.768, 5.342, 5.657], [-2.512, 6.228, 5.648], [-1.267, 1.773, 5.673], [-1.255, 5.336, 5.664], [-2.517, 2.67, 5.669], [-0.002, 2.668, 5.662], [-3.771, 4.43, 6.923], [-0.003, 0.044, 6.922], [-2.507, 3.563, 6.935], [-1.25, 4.429, 6.93], [1.252, 4.454, 6.95], [0.005, 3.555, 6.945], [-2.519, 6.135, 7.988], [1.278, 1.828, 8.126], [-1.272, 5.428, 8.14], [0.009, 2.611, 8.187], [-2.518, 2.656, 8.185], [-1.265, 1.809, 8.213], [-2.527, 4.319, 9.868], [0.646, 3.862, 9.912], [1.581, 2.378, 12.131], [-0.944, 4.162, 12.178], [-3.494, 3.244, 12.356], [-0.91, 1.517, 12.34], [0.322, 3.268, 14.579], [-2.206, 5.045, 14.588], [-2.2, 2.375, 14.702], [0.316, 0.598, 14.711], [-0.95, 1.485, 17.052], [-3.456, 3.268, 17.044], [-0.942, 4.155, 16.922], [1.574, 2.378, 16.932]]}, "structure_relaxed_in_r2scan": {"lattice_angstrom": [[2.518, 3.561, 0.0], [-5.035, 3.561, 0.0], [3.215, 0.221, 30.239]], "species": ["In", "In", "Rh", "Rh", "In", "In", "C", "C", "C", "C", "C", "C", "C", "C", "C", "C", "C", "C", "C", "C", "C", "C", "C", "C", "C", "C", "C", "C", "C", "C", "C", "C", "C", "C", "C", "C", "C", "C", "C", "C", "C", "C", "C", "C", "C", "C", "C", "C", "C", "C", "C", "C", "C", "C", "C", "C", "C", "C", "C", "C", "C", "C", "C", "C", "C", "C", "C", "C", "C", "C", "C", "C", "C", "C", "C", "C", "C", "C", "C", "C", "C", "C", "C", "C", "In", "In", "Rh", "Rh", "In", "In", "In", "In", "Rh", "Rh", "In", "In", "Rh", "Rh"], "cartesian_positions_angstrom": [[-0.334, 1.265, -11.031], [-2.907, 2.989, -11.036], [-0.356, 3.907, -10.919], [-2.883, 5.69, -10.9], [-1.926, 4.214, -8.65], [1.202, 3.674, -8.588], [-2.517, 2.625, -6.922], [-1.264, 1.809, -6.904], [-1.275, 5.407, -6.891], [0.007, 2.597, -6.867], [-2.546, 6.187, -6.844], [1.253, 1.869, -6.744], [-2.51, 3.557, -5.689], [0.002, 3.581, -5.669], [-1.256, 4.445, -5.676], [-3.768, 4.406, -5.674], [1.258, 4.445, -5.673], [-0.002, 0.024, -5.659], [-2.519, 2.666, -4.411], [-1.263, 5.341, -4.407], [0.005, 2.666, -4.405], [-1.262, 1.787, -4.408], [-2.521, 6.23, -4.401], [1.263, 1.783, -4.397], [-2.518, 3.561, -3.147], [-1.259, 4.451, -3.147], [-2.518, 7.121, -3.147], [-3.777, 4.451, -3.147], [0.0, 3.561, -3.147], [-1.259, 0.89, -3.147], [-1.259, 5.341, -1.888], [-2.518, 2.67, -1.888], [-3.777, 5.341, -1.888], [-2.518, 6.231, -1.888], [-1.259, 1.78, -1.888], [0.0, 2.67, -1.888], [-2.518, 3.561, -0.629], [-1.259, 4.451, -0.629], [-2.518, 7.121, -0.629], [-3.777, 4.451, -0.629], [0.0, 3.561, -0.629], [1.259, 4.451, -0.629], [-1.259, 5.341, 0.629], [-2.518, 2.67, 0.629], [-3.777, 5.341, 0.629], [-2.518, 6.231, 0.629], [-1.259, 1.78, 0.629], [0.0, 2.67, 0.629], [-2.518, 3.561, 1.888], [-1.259, 4.451, 1.888], [-2.518, 7.121, 1.888], [-3.777, 4.451, 1.888], [0.0, 3.561, 1.888], [1.259, 4.451, 1.888], [-1.259, 5.341, 3.147], [-2.518, 2.67, 3.147], [-3.777, 5.341, 3.147], [-2.518, 6.231, 3.147], [-1.259, 1.78, 3.147], [0.0, 2.67, 3.147], [-3.774, 4.447, 4.4], [1.256, 4.442, 4.4], [0.001, 0.008, 4.398], [-2.518, 3.561, 4.406], [-0.002, 3.559, 4.407], [-1.259, 4.445, 4.404], [-3.774, 5.343, 5.656], [-2.517, 6.225, 5.644], [-1.27, 1.774, 5.662], [-1.259, 5.336, 5.666], [-2.518, 2.664, 5.664], [-0.006, 2.661, 5.663], [-3.776, 4.419, 6.909], [-0.01, 0.035, 6.929], [-2.517, 3.56, 6.93], [-1.258, 4.417, 6.927], [1.248, 4.444, 6.94], [-0.001, 3.553, 6.936], [-2.521, 6.126, 7.994], [1.271, 1.817, 8.096], [-1.273, 5.403, 8.122], [-0.001, 2.597, 8.153], [-2.525, 2.637, 8.16], [-1.275, 1.817, 8.172], [-2.484, 4.334, 9.841], [0.645, 3.798, 9.907], [1.593, 2.332, 12.158], [-0.934, 4.117, 12.174], [-3.474, 3.199, 12.285], [-0.901, 1.474, 12.292], [0.336, 3.234, 14.533], [-2.189, 5.011, 14.538], [-2.186, 2.342, 14.634], [0.333, 0.563, 14.634], [-0.93, 1.454, 16.961], [-3.441, 3.237, 16.957], [-0.927, 4.125, 16.861], [1.591, 2.346, 16.861]]}}], "notes_on_the_results": {"notes": ["the search could add or remove atoms at the chemical potentials given, as if from a reservoir, and the interface energy includes what that gained; had the two crystals been their only source, with pure elements left over, the same cells would give 4.86 J/m², or less if those elements reacted in turn"]}, "run_times": ["structure search with the learned potential PET-MAD, 2 runs (98 to 189 atoms): 807 to 1,190 s each on 16 vCPUs (AMD EPYC).", "r²SCAN relaxation in our DFT code, 2 runs (98 to 189 atoms): 126 to 237 s each on 16 vCPUs (AMD EPYC, Intel Xeon).", "r²SCAN single point in our DFT code (189 atoms): 487 s on 16 vCPUs (AMD EPYC).", "r²SCAN single point in our DFT code (98 atoms): 36 s on 16 vCPUs (AMD EPYC)."]}